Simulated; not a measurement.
{"title": "First ligand exchange, on hydroxylated hexagonal La₂O₃(0001), with 10.0 OH per nm²: InMe₃ binds at O–H and loses Me as CH₄", "sort": "first ligand exchange", "process": "Steps of this sort occur in a precursor's half-cycle of atomic layer deposition. These molecules and this surface are one of many combinations that were calculated for comparison, and need not be a working process.", "equation": "O–H* + InMe₃ → O–InMe₂* + CH₄", "notation": "A star marks what is bound to the surface. Me is methyl.", "surface": "hydroxylated hexagonal La₂O₃(0001), with 10.0 OH per nm²", "molecules": ["InMe₃, trimethylindium (TMIn)", "CH₄, methane"], "series": [{"series": "on several surfaces: InMe₃ binds at X–H and loses Me as CH₄", "what_changes": "the surface", "here": "hydroxylated hexagonal La₂O₃(0001), with 10.0 OH per nm²"}, {"series": "on hydroxylated hexagonal La₂O₃(0001), with 10.0 OH per nm²: MMe₃ binds at O–H and loses Me as CH₄", "what_changes": "the central atom M", "here": "In"}], "method": {"slab": "The slab was cut from the bulk crystal, with 2 layers of five planes, of which the lowest is held. Water was split on it, at places that were sought with the learned potential PET-MAD and ranked in r²SCAN+rVV10. Its top layer is an oxyhydroxide, with one OH in twelve buried. Its back is bare and relaxed. The cell has r²SCAN+rVV10's own lattice constants. The ending has many forms. This is the lowest that a search found in this cell, and an adsorbate may bring about a lower one. For this record DFT relaxed all but the 45 held atoms of the slab's 108 (La₃₆H₁₂O₆₀), in a periodic cell of 11.79 by 11.79 Å at 120° (1.20 nm²) that is 27.5 Å high.", "dft": "Plane-wave PAW DFT in our DFT code, with a cutoff of 540 eV (around which the plane waves fade out), the Γ point alone, Gaussian smearing of 0.01 eV and a dipole correction. Each gas is one molecule in a box, at the same cutoff. Structures were converged on r²SCAN+rVV10's own forces, to 0.03 eV/Å unless a doubt says otherwise, by our optimiser, in which a learned potential only chooses the next point. Each energy is then a single point with a search for lower electronic states, magnetic ones included. The values in HSE06-D3(BJ), rev-vdW-DF2, RPBE and ωB97M-V are such single points on r²SCAN+rVV10's structures, and not those methods' own minima or saddles. RPBE has no dispersion term, so can put a state that dispersion binds, as it does a large adsorbed molecule, far too high.", "search": "Paths were searched with the potential PET-MAD (PET-MAD-S 1.6, learned from r²SCAN without spin), with D3(BJ) added. From 32 choices of reacting atoms it relaxed 224 poses with the bonds half made, tried to climb from 32 of them to saddles, and drove the bonds from 20 other starts, and found 51 paths, repeats included. The choices were of these sorts: at an OH bonded to two La, with that group's own hydrogen; at an OH bonded to three La, with that group's own hydrogen; at an OH bonded to three La, with the proton of a neighbour, an OH bonded to two La; at an OH bonded to two La, with the proton of a neighbour, an OH bonded to three La; at an OH bonded to three La, with that group's own hydrogen, from a start that also touches an OH bonded to three La. A second learned potential made 178 further searches for saddles and relaxed 200 poses of the adsorbed gas. 7 of the lowest paths were then tried in DFT. The record gives one that runs downhill from the gas if there is one, and otherwise the lowest, preferring those without side reactions. Each saddle has a negative curvature in DFT, and was followed down on both sides. A lower path, or another reaction altogether, may exist. Any barrier between the gas and the path's start wasn't searched for in DFT.", "zero_point_terms": "They are harmonic, from the vibrations of 17 atoms at and around the reacting bonds, with all the others held. Each is for r²SCAN+rVV10's own states, and needn't suit a method whose value is between others.", "warnings": "The optimiser's points go through the program's interface for dynamics, which can warn of a trajectory's energy whenever the search jumps to an unrelated structure. A real change of electronic state at a given structure shows against its single point, and is then listed as a doubt."}, "known_errors": ["This sort of step missed our check against measurements. Against 4 measured apparent activation energies, of silanes with silica's OH and of water with Al–CH₃, with zero-point terms added, r²SCAN+rVV10 was off by 0.27 eV on average (31% of their mean size), and too low in 2. On the same structures the error was 0.26 eV (30%) in HSE06-D3(BJ), 0.28 eV (33%) in rev-vdW-DF2, 0.48 eV (56%) in RPBE. Of 5 differences over 0.3 eV between those cases, r²SCAN+rVV10 had the right sign in 3, and was off by 0.45 eV (55%) on average. One reference was measured in supercritical CO₂, and one is our slope through two measured rates. No barrier of a metal precursor, or on a nitride, was checked. As a rough test of energies, one molecule's ligand exchanges in r²SCAN+rVV10 released this share of a whole cycle's measured heat, which includes the film's condensation: 72% for Al₂O₃.", "In 97 random steps of this kind, searched with one potential, a second search with twice the tries found a path more than 0.1 eV lower, or one with no barrier, in 16, where barriers averaged 0.9 eV. Three slower ones hadn't ended, and neither search can find a mechanism that wasn't among its routes.", "On our structures, mostly of non-metals, VASP's single points repeated 133 of r²SCAN+rVV10's barriers to 0.008 eV on average (1% of their mean size), and 159 reaction energies to 0.012 eV (1%). A finer k-mesh moved such values by under 0.01 eV on average (under 1%), and by 0.17 eV at most.", "Energies are electronic ones, extrapolated to no smearing, with no zero-point, thermal or entropy terms and no spin–orbit coupling. They hold for this slab and coverage, and the slab's size wasn't varied for this case."], "doubts": ["Some of these results are doubtful; see the notes after them."], "reacting_bonds": {"site_and_mechanism": "at an OH bonded to two La, with that group's own hydrogen", "bonds_to_form": ["H104–C110", "In109–O101"], "bonds_to_break": ["O101–H104", "In109–C110"]}, "outcome": "One saddle was found on the path.", "values": [{"quantity": "barrier", "definition": "The energy of the saddle less that of the adsorbed complex. The path itself starts 0.36 eV above the latter, and no barrier between those two was calculated.", "eV": {"r²SCAN+rVV10": 0.71, "HSE06-D3(BJ)": 0.82, "rev-vdW-DF2": 0.75, "RPBE": 0.97, "ωB97M-V": 0.85}, "agreement": "The slab's 4 methods with dispersion span 0.14 eV, or 20% of r²SCAN+rVV10's value.", "zero_point_term_to_add_eV": {"r²SCAN+rVV10": -0.06}}, {"quantity": "saddle's energy from the gas", "definition": "The energy of the saddle less that of the reactants apart. It's negative where the saddle lies below the gas's level.", "eV": {"r²SCAN+rVV10": -0.89, "HSE06-D3(BJ)": -0.93, "rev-vdW-DF2": -0.55, "RPBE": 0.57, "ωB97M-V": -0.75}, "agreement": "The slab's 4 methods with dispersion agree on the sign, and span 0.38 eV, or 43% of r²SCAN+rVV10's value. RPBE, without dispersion, has the opposite sign to r²SCAN+rVV10.", "zero_point_term_to_add_eV": {"r²SCAN+rVV10": -0.01}}, {"quantity": "reverse barrier", "definition": "The energy of the saddle less that of the path's end.", "eV": {"r²SCAN+rVV10": 1.3, "HSE06-D3(BJ)": 1.29, "rev-vdW-DF2": 1.33, "RPBE": 1.49, "ωB97M-V": 1.34}, "agreement": "The slab's 4 methods with dispersion span 0.05 eV, or 4% of r²SCAN+rVV10's value.", "zero_point_term_to_add_eV": {"r²SCAN+rVV10": -0.08}}, {"quantity": "adsorption energy", "definition": "The energy of the adsorbed complex less that of the reactants apart. It's negative where the gas binds. The value includes a change of the surface's own, in which O65–La75 parted. Only places near the reacting sites were searched.", "eV": {"r²SCAN+rVV10": -1.61, "HSE06-D3(BJ)": -1.75, "rev-vdW-DF2": -1.31, "RPBE": -0.4, "ωB97M-V": -1.6}, "agreement": "The slab's 4 methods with dispersion agree on the sign, and span 0.44 eV, or 27% of r²SCAN+rVV10's value. RPBE, without dispersion, has the same sign as r²SCAN+rVV10.", "zero_point_term_to_add_eV": {"r²SCAN+rVV10": 0.04}}, {"quantity": "reaction energy", "definition": "The energy of the products apart less that of the reactants apart. It's negative where the step releases energy. The surface after was relaxed from this path's end, and may not be in its lowest form.", "eV": {"r²SCAN+rVV10": -1.97, "HSE06-D3(BJ)": -1.97, "rev-vdW-DF2": -1.72, "RPBE": -1.1, "ωB97M-V": -1.87}, "agreement": "The slab's 4 methods with dispersion agree on the sign, and span 0.25 eV, or 13% of r²SCAN+rVV10's value. RPBE, without dispersion, has the same sign as r²SCAN+rVV10.", "zero_point_term_to_add_eV": {"r²SCAN+rVV10": 0.02}}, {"quantity": "reaction energy to the lowest product found", "definition": "The same equation's energy, to the lowest product of a separate search over sites and conformers, which a learned potential proposed and DFT relaxed. No path to that product was calculated. This case's series take this value. Its route or site, before it relaxed: with the In set on two O of the face's, in a search over the places beside its anchor. In it O87 is bonded to In109, La78, La79 and La75; In109 is bonded to O87, O101, C118 and C114.", "eV": {"r²SCAN+rVV10": -2.15, "HSE06-D3(BJ)": -2.16, "rev-vdW-DF2": -1.89, "RPBE": -1.15, "ωB97M-V": -2.04}, "agreement": "The slab's 4 methods with dispersion agree on the sign, and span 0.27 eV, or 13% of r²SCAN+rVV10's value. RPBE, without dispersion, has the same sign as r²SCAN+rVV10."}, {"quantity": "reaction energy before anything leaves", "definition": "The energy of the path's end less that of the reactants apart.", "eV": {"r²SCAN+rVV10": -2.19, "HSE06-D3(BJ)": -2.22, "rev-vdW-DF2": -1.88, "RPBE": -0.92, "ωB97M-V": -2.09}, "agreement": "The slab's 4 methods with dispersion agree on the sign, and span 0.34 eV, or 16% of r²SCAN+rVV10's value. RPBE, without dispersion, has the same sign as r²SCAN+rVV10.", "zero_point_term_to_add_eV": {"r²SCAN+rVV10": 0.06}}, {"quantity": "desorption energy of what leaves", "definition": "The energy of the products apart less that of the path's end. It includes the surface's relaxation afterwards, and no barrier to it was searched for.", "eV": {"r²SCAN+rVV10": 0.22, "HSE06-D3(BJ)": 0.25, "rev-vdW-DF2": 0.16, "RPBE": -0.18, "ωB97M-V": 0.23}, "agreement": "The slab's 4 methods with dispersion agree on the sign, and span 0.09 eV, or 41% of r²SCAN+rVV10's value. RPBE, without dispersion, has the opposite sign to r²SCAN+rVV10.", "zero_point_term_to_add_eV": {"r²SCAN+rVV10": -0.04}}], "rate_constants": {"about": "log₁₀ of rates in s⁻¹ over one saddle at one site, by harmonic transition-state theory. Each takes its method's energies, and r²SCAN+rVV10's quantum vibrations of the atoms that the zero-point terms cover, with those under 50 cm⁻¹ raised to that. The spread is that of the methods with dispersion. It isn't the whole error, since tunnelling, other paths, anharmonic motion and the other atoms' entropy are left out. None is given where a barrier is too low for the theory, or from a molecule that the method binds by under 3kT. They haven't been checked against measurements, and aren't rates of growth or etching.", "tables": [{"of": "From the gas over the saddle. It's for a free site and an ideal gas at 1 Torr, and holds while adsorbed molecules mostly desorb again. None is given where they would mostly fill the site.", "rates": [{"celsius": 200, "log10_per_second": {"r²SCAN+rVV10": null, "HSE06-D3(BJ)": null, "rev-vdW-DF2": 4.5, "RPBE": -7.5, "ωB97M-V": null}}, {"celsius": 300, "log10_per_second": {"r²SCAN+rVV10": null, "HSE06-D3(BJ)": null, "rev-vdW-DF2": 3.5, "RPBE": -6.4, "ωB97M-V": null}}, {"celsius": 400, "log10_per_second": {"r²SCAN+rVV10": null, "HSE06-D3(BJ)": null, "rev-vdW-DF2": 2.8, "RPBE": -5.6, "ωB97M-V": 4.3}}]}, {"of": "From the adsorbed complex over the saddle. The molecule can desorb instead, so this doesn't rank gases by how readily they react.", "rates": [{"celsius": 100, "log10_per_second": {"r²SCAN+rVV10": 3.4, "HSE06-D3(BJ)": 1.9, "rev-vdW-DF2": 2.9, "RPBE": -0.1, "ωB97M-V": 1.6}, "spread_in_decades": 1.8}, {"celsius": 200, "log10_per_second": {"r²SCAN+rVV10": 5.3, "HSE06-D3(BJ)": 4.1, "rev-vdW-DF2": 4.8, "RPBE": 2.5, "ωB97M-V": 3.8}, "spread_in_decades": 1.5}, {"celsius": 300, "log10_per_second": {"r²SCAN+rVV10": 6.5, "HSE06-D3(BJ)": 5.5, "rev-vdW-DF2": 6.1, "RPBE": 4.2, "ωB97M-V": 5.3}, "spread_in_decades": 1.2}, {"celsius": 400, "log10_per_second": {"r²SCAN+rVV10": 7.3, "HSE06-D3(BJ)": 6.5, "rev-vdW-DF2": 7.0, "RPBE": 5.4, "ωB97M-V": 6.3}, "spread_in_decades": 1.0}]}, {"of": "Backwards from the path's end over the saddle. The molecule can desorb instead, so this doesn't rank gases by how readily they react.", "rates": [{"celsius": 100, "log10_per_second": {"r²SCAN+rVV10": -5.3, "HSE06-D3(BJ)": -5.2, "rev-vdW-DF2": -5.7, "RPBE": null, "ωB97M-V": -5.9}, "spread_in_decades": 0.7}, {"celsius": 200, "log10_per_second": {"r²SCAN+rVV10": -1.9, "HSE06-D3(BJ)": -1.8, "rev-vdW-DF2": null, "RPBE": null, "ωB97M-V": -2.3}}, {"celsius": 300, "log10_per_second": {"r²SCAN+rVV10": 0.3, "HSE06-D3(BJ)": 0.4, "rev-vdW-DF2": null, "RPBE": null, "ωB97M-V": 0.0}}, {"celsius": 400, "log10_per_second": {"r²SCAN+rVV10": 1.9, "HSE06-D3(BJ)": 2.0, "rev-vdW-DF2": null, "RPBE": null, "ωB97M-V": 1.6}}]}]}, "states": {"about": "All of these are r²SCAN+rVV10's, unless a key names another method. An atom's number is its place in the cell, and a bonded neighbour is any atom within about 1.3 times the sum of the covalent radii, which at a saddle can be a mere contact. Energies count from the surface before the step, with any arriving gas far away. An imaginary wavenumber is from DFT's curvature along a direction that the optimiser's model gave, so its size is a lower limit. Stiff vibrations are the harmonic ones above 1300 cm⁻¹, of the atoms around the reacting bonds alone. A slab's gap and edges are those of the whole thin slab at its k-points, surface states and underside included, so they aren't the material's own. Where a molecule has no bound empty level, its LUMO is a state of its box. The dipole is the whole cell's, and is positive where its positive end is on top.", "in_order": [{"state": "the surface before the step", "is": "a minimum", "lengths_Å": {"O101–H104": 0.96}, "stiff_vibrations_per_cm": [3828], "bonded_neighbours_Å": {"O101": "H104 0.96, La80 2.48, La78 2.50", "H104": "O101 0.96"}, "bader_charges_e": {"O101": -1.28, "H104": 0.53}, "gap_eV": {"r²SCAN+rVV10": 3.76, "HSE06-D3(BJ)": 4.39}, "band_edges_from_the_vacuum_eV": {"r²SCAN+rVV10": {"highest_filled": -4.61, "lowest_empty": -0.85}, "HSE06-D3(BJ)": {"highest_filled": -5.22, "lowest_empty": -0.83}}, "dipole_e_Å": 0.69}, {"state": "the arriving gas", "is": "a molecule of InC₃H₉", "lengths_Å": {"In109–C110": 2.17}, "bonded_neighbours_Å": {"In109": "C110 2.17, C114 2.17, C118 2.17", "C110": "H113 1.09, H112 1.09, H111 1.09, In109 2.17"}, "bader_charges_e": {"In109": 1.23, "C110": -0.38}, "homo_lumo_gap_eV": {"r²SCAN+rVV10": 4.75, "HSE06-D3(BJ)": 5.39}}, {"state": "the adsorbed complex", "is": "a minimum off the path, the lowest that was found with the gas whole, which may lie at another site", "energy_eV": -1.61, "lengths_Å": {"In109–C110": 2.19, "In109–O93": 2.21, "In109–H96": 2.58}, "bonded_neighbours_Å": {"O93": "H96 0.98, In109 2.21, La74 2.56, La78 2.56", "H96": "O93 0.98, La74 2.65", "In109": "C110 2.19, C114 2.20, C118 2.20, O93 2.21", "C110": "H112 1.09, H113 1.09, H111 1.09, In109 2.19"}, "bader_charges_e": {"O93": -1.3, "H96": 0.57, "In109": 1.35, "C110": -0.38, "sum over the atoms from the gas": -0.09}, "gap_eV": {"r²SCAN+rVV10": 3.89, "HSE06-D3(BJ)": 4.59}, "dipole_e_Å": 0.26, "other_bonds_since_the_reactants": "La75–O101 and O93–In109 formed, and O65–La75 parted"}, {"state": "the path's start", "is": "a minimum", "energy_eV": -1.24, "lengths_Å": {"H104–C110": 2.61, "In109–O101": 2.33, "O101–H104": 0.96, "In109–C110": 2.26}, "other_bonds_since_the_reactants": "O93–In109 formed"}, {"state": "the saddle", "is": "a saddle", "energy_eV": -0.89, "lengths_Å": {"H104–C110": 1.75, "In109–O101": 2.2, "O101–H104": 1.04, "In109–C110": 2.75}, "angles_deg": {"O101–H104–C110": 163, "In109–C110–H104": 54, "H104–O101–In109": 77, "C110–In109–O101": 67}, "imaginary_wavenumber_per_cm": 123, "bonded_neighbours_Å": {"O101": "H104 1.04, In109 2.20, La80 2.49, La78 2.51", "H104": "O101 1.04, In109 2.21", "In109": "C118 2.16, C114 2.18, O101 2.20, O93 2.27, H104 2.21", "C110": "H112 1.10, H111 1.10, H113 1.10"}, "bader_charges_e": {"O101": -1.34, "H104": 0.53, "In109": 1.48, "C110": -0.45}, "gap_eV": {"r²SCAN+rVV10": 3.35, "HSE06-D3(BJ)": 3.93}, "dipole_e_Å": 0.23, "other_bonds_since_the_reactants": "O93–In109 formed, and O65–La75 parted"}, {"state": "the path's end", "is": "a minimum", "energy_eV": -2.19, "lengths_Å": {"H104–C110": 1.09, "In109–O101": 2.07, "O101–H104": 2.77, "In109–C110": 4.11}, "bonded_neighbours_Å": {"O101": "In109 2.07, La80 2.43, La78 2.44, La75 2.88", "H104": "C110 1.09", "In109": "O101 2.07, O93 2.19, C118 2.18, C114 2.19", "C110": "H111 1.09, H112 1.09, H113 1.09, H104 1.09"}, "bader_charges_e": {"O101": -1.35, "H104": -0.01, "In109": 1.48, "C110": -0.01}, "gap_eV": {"r²SCAN+rVV10": 3.66, "HSE06-D3(BJ)": 4.3}, "dipole_e_Å": 0.55, "other_bonds_since_the_reactants": "O65–La81, La75–O101 and O93–In109 formed, and O65–La75 parted"}, {"state": "the surface after the step", "is": "a minimum", "lengths_Å": {"In109–O101": 2.07}, "bonded_neighbours_Å": {"O101": "In109 2.07, La80 2.42, La78 2.46, La75 2.86", "In109": "O101 2.07, O93 2.19, C118 2.18, C114 2.19"}, "bader_charges_e": {"O101": -1.35, "In109": 1.47}, "gap_eV": {"r²SCAN+rVV10": 3.68, "HSE06-D3(BJ)": 4.34}, "band_edges_from_the_vacuum_eV": {"r²SCAN+rVV10": {"highest_filled": -4.85, "lowest_empty": -1.17}, "HSE06-D3(BJ)": {"highest_filled": -5.48, "lowest_empty": -1.14}}, "dipole_e_Å": 0.51, "other_bonds_since_the_reactants": "O65–La81, La75–O101 and O93–In109 formed, and O65–La75 parted"}, {"state": "the leaving gas", "is": "a molecule of CH₄", "lengths_Å": {"H104–C110": 1.09}, "bonded_neighbours_Å": {"H104": "C110 1.09", "C110": "H104 1.09, H112 1.09, H111 1.09, H113 1.09"}, "bader_charges_e": {"H104": -0.01, "C110": 0.02}, "homo_lumo_gap_eV": {"r²SCAN+rVV10": 9.74, "HSE06-D3(BJ)": 10.18}}]}, "structures": {"about": "Positions in Å of the reacting groups and the atoms that hold them, with the vacuum along +z. The slab is periodic in its plane, so two bonded atoms may be printed a cell apart. The minima and saddles are r²SCAN+rVV10's.", "the path's start": "La75 -3.89 11.59 15.74; La78 -0.01 10.99 15.72; La80 -2.05 7.98 15.92; O93 1.30 9.77 17.50; O101 -1.34 9.77 17.51; H104 -2.21 10.10 17.77; In109 -0.17 10.36 19.44; C110 -1.98 11.63 19.87; H111 -1.81 12.69 19.62; H112 -2.17 11.61 20.95; H113 -2.92 11.32 19.39; C114 1.47 11.84 19.83; H115 1.57 11.92 20.91; H116 1.21 12.85 19.48; H117 2.47 11.58 19.45; C118 -0.04 8.40 20.39; H119 -0.03 8.49 21.48; H120 -0.88 7.76 20.12; H121 0.89 7.89 20.11", "the saddle": "La75 -3.73 11.65 15.87; La78 0.01 11.01 15.69; La80 -2.12 7.99 15.93; O93 1.22 9.69 17.66; O101 -1.50 9.92 17.37; H104 -2.15 10.45 17.98; In109 -0.35 10.15 19.23; C110 -2.83 11.34 19.33; H111 -2.54 12.37 19.59; H112 -2.96 10.82 20.29; H113 -3.85 11.41 18.93; C114 0.52 12.07 19.78; H115 0.16 12.38 20.76; H116 0.23 12.84 19.06; H117 1.61 12.01 19.83; C118 -0.65 8.31 20.34; H119 -0.97 8.52 21.36; H120 -1.43 7.72 19.86; H121 0.26 7.72 20.39", "the path's end": "La75 -3.64 11.63 15.92; La78 -0.02 11.00 15.73; La80 -2.12 8.02 15.95; O93 1.16 9.63 17.72; O101 -1.67 10.02 17.25; H104 -3.42 11.23 19.02; In109 -0.59 9.87 19.01; C110 -4.38 11.36 19.52; H111 -4.30 12.15 20.26; H112 -4.65 10.42 20.01; H113 -5.16 11.61 18.80; C114 -0.24 11.85 19.88; H115 -1.14 12.24 20.37; H116 0.07 12.57 19.12; H117 0.54 11.80 20.64; C118 -1.04 8.07 20.15; H119 -1.52 8.33 21.09; H120 -1.71 7.41 19.59; H121 -0.13 7.51 20.38"}, "notes_on_the_results": {"doubts": ["By the path's end, O65–La81 formed too. The equation doesn't show that, and the energies include it."]}, "run_times": ["search for the step's paths with the learned potential PET-MAD and D3(BJ) (121 atoms): 4,226 s on 16 vCPUs (AMD EPYC).", "first guesses at the step's saddles with the learned potential PET-MAD and D3(BJ) (121 atoms): 439 s on 16 vCPUs (AMD EPYC).", "searches for saddles and their ends with a learned potential, and not DFT, 3 runs (121 atoms): 30 to 163 s each on one shared H100.", "turning groups about their bonds, with no energies: 3 s on 4 vCPUs (AMD EPYC).", "relaxations with a learned potential, and not DFT, 2 runs (116 to 121 atoms): 22 to 30 s each on one shared H100.", "checks of the proposed structures with the learned potential PET-MAD and D3(BJ), 2 runs (121 atoms): 61 to 258 s each on 8 vCPUs (AMD EPYC, Intel Xeon).", "r²SCAN+rVV10 relaxation in our DFT code, with the learned potential PET-MAD choosing the steps, 11 runs (108 to 121 atoms): 57 to 454 s each on 16 vCPUs (AMD EPYC, Intel Xeon).", "r²SCAN+rVV10 single point in our DFT code, with a search for lower electronic states, 14 runs (108 to 121 atoms): 73 to 533 s each on 16 vCPUs (AMD EPYC, AMD EPYC 9755, Intel Xeon, Intel Xeon 6975P-C).", "r²SCAN+rVV10 relaxation of a molecule in our DFT code, with the learned potential PET-MAD choosing the steps, 3 runs (5 to 13 atoms): 15 to 81 s each on 8 vCPUs (AMD EPYC, Intel Xeon).", "r²SCAN+rVV10 single point of a molecule in our DFT code, with a search for lower electronic states, 3 runs (5 to 13 atoms): 15 to 25 s each on 8 vCPUs (AMD EPYC, AMD EPYC 9755).", "r²SCAN+rVV10 search for saddles and their ends in our DFT code, with the learned potential PET-MAD choosing the steps (121 atoms): 2,070 s on 16 vCPUs (Intel Xeon).", "search for the lowest product with the learned potential PET-MAD and D3(BJ) (121 atoms): 493 s on 16 vCPUs (AMD EPYC).", "relaxations with the learned potential PET-MAD and D3(BJ) (116 atoms): 76 s on 16 vCPUs (Intel Xeon).", "rev-vdW-DF2 single point in our DFT code, with a search for lower electronic states, 2 runs (108 to 116 atoms): 53 to 82 s each on 16 vCPUs (AMD EPYC, Intel Xeon).", "RPBE single point in our DFT code, with a search for lower electronic states, 2 runs (108 to 116 atoms): 58 to 73 s each on 16 vCPUs (AMD EPYC, Intel Xeon).", "HSE06-D3(BJ) single point in our DFT code, with a search for lower electronic states (116 atoms): 26 s on one H100.", "ωB97M-V single point in our DFT code, with a search for lower electronic states (116 atoms): 36 s on one H100.", "rev-vdW-DF2 single point of a molecule in our DFT code, with a search for lower electronic states, 2 runs (5 to 13 atoms): 22 to 50 s each on 8 vCPUs (AMD EPYC, Intel Xeon).", "RPBE single point of a molecule in our DFT code, with a search for lower electronic states, 2 runs (5 to 13 atoms): 12 to 17 s each on 8 vCPUs (AMD EPYC).", "HSE06-D3(BJ) single point of a molecule in our DFT code, with a search for lower electronic states, 2 runs (5 to 13 atoms): 22 to 27 s each on 8 vCPUs (AMD EPYC).", "ωB97M-V single point of a molecule in our DFT code, with a search for lower electronic states, 2 runs (5 to 13 atoms): 50 to 71 s each on 8 vCPUs (AMD EPYC).", "HSE06-D3(BJ) single point in our DFT code, with a search for lower electronic states (108 atoms): 16 s on one H200.", "ωB97M-V single point in our DFT code, with a search for lower electronic states (108 atoms): 27 s on one H200.", "rev-vdW-DF2 single points on 4 structures in our DFT code, with a search for lower electronic states (121 atoms): 272 s on 16 vCPUs (Intel Xeon).", "RPBE single points on 4 structures in our DFT code, with a search for lower electronic states (121 atoms): 242 s on 16 vCPUs (Intel Xeon 6975P-C).", "HSE06-D3(BJ) single points on 4 structures in our DFT code, with a search for lower electronic states (121 atoms): 77 s on one H100.", "ωB97M-V single points on 4 structures in our DFT code, with a search for lower electronic states (121 atoms): 152 s on one H100.", "r²SCAN+rVV10 force constants by finite differences in our DFT code, 5 runs (108 to 121 atoms): 231 to 2,548 s each on 16 vCPUs (AMD EPYC, AMD EPYC 9755, Intel Xeon).", "r²SCAN+rVV10 force constants by finite differences in our DFT code, 2 runs (5 to 13 atoms): 101 to 747 s each on 8 vCPUs (AMD EPYC, Intel Xeon)."]}